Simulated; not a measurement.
{"formula": "Sr2Pt7AlAs3", "space_group": "I-4m2", "property": "relaxed structure and formation energy", "method": {"name": "r²SCAN", "program": "our DFT code", "known_error": "On compounds other than oxides and halides in our tests, it missed measured formation enthalpies by 0.06 eV per atom and volumes by 1.6% on average. Its competing phases and elements may have used any of our builds. Put on one zero, their energies agreed within 0.13 meV per atom in nine of ten, but about one magnetic run in fifty ended in another state."}, "notes": ["A learned potential took the relaxation's first steps, and DFT finished it. No distortion of lower symmetry was looked for, except any that an order of spins or orbitals brings, so the crystal may be unstable against one.", "The values with spin–orbit coupling rest on a further run, with no atom moved. All the others leave it out. In our tests on six compounds, our DFT code and VASP differed by 0.01 eV per atom on average in the coupling's effect on the formation energy.", "The hull is built from a list of measured and predicted phases of these elements, in the same method. Most of those were relaxed by a learned potential and then loosely by DFT, which in a few left the potential's cell as it was.", "In our tests the cohesive energies of 22 transition metals missed by 0.4 eV per atom on average, and a compound carries its elements' errors in proportion.", "The states at the Fermi level are averaged over about 0.1 eV.", "A label such as Pt1 counts that element's sites, in the structure's order.", "The formation energy is relative to fcc Sr (ferromagnetic in r²SCAN, unlike the real metal; the moments lower that metal by about 8 meV per Sr atom), fcc Pt, fcc Al and black As (not its usual form).", "Our list of phases has no other structure of this formula, so none was compared."], "values": {"formation_energy_eV_per_atom": -0.847, "energy_above_hull_meV_per_atom": 27, "cohesive_energy_eV_per_atom": 5.12, "band_gap_eV": 0.0, "states_at_fermi_level_per_eV_per_atom": 0.33, "unenhanced_sommerfeld_coefficient_mJ_per_K2_per_mol_of_atoms": 0.78, "density_g_per_cm3": 12.32, "volume_Å3_per_atom": 18.59, "magnetic_order": "none", "formation_energy_with_spin_orbit_eV_per_atom": -0.814, "band_gap_with_spin_orbit_eV": 0.0, "states_at_fermi_level_with_spin_orbit_per_eV_per_atom": 0.33, "dimensions_of_bonding": 3, "is_polar": false, "nearest_neighbours_Å": {"Pt–As": 2.44, "Pt–Al": 2.74, "Pt–Pt": 2.74, "Sr–Pt": 3.15}, "neighbours": {"Sr": "9 Pt at 3.15 to 3.74 Å and 6 As (2 at 3.20 and 4 at 3.21 Å) [SrAs₆ trigonal prism]", "Pt1": "8 Pt (4 at 2.74 and 4 at 2.78 Å) and 4 Al at 2.94 Å", "Pt2": "3 As (1 at 2.44 and 2 at 2.45 Å) and 5 Sr (4 at 3.15 and 1 at 3.74 Å) [PtAs₃ trigonal plane]", "Pt3 and Pt4": "2 As at 2.51 to 2.55 Å, 6 Pt at 2.74 to 2.94 Å, 2 Al at 2.74 to 2.78 Å and 2 Sr at 3.42 to 3.47 Å", "Al": "12 Pt (4 at 2.74, 4 at 2.78 and 4 at 2.94 Å) [cuboctahedron]", "As1": "4 Pt at 2.45 Å and 4 Sr at 3.20 Å", "As2": "5 Pt (1 at 2.44, 2 at 2.51 and 2 at 2.55 Å) and 4 Sr at 3.21 Å"}, "lowest_mixture_of_other_formulas": [{"formula": "Sr2Pt8As", "space_group": "Amm2", "share_of_atoms": 0.308, "formation_energy_eV_per_atom": -0.712, "structure_is_by_analogy": true}, {"formula": "Pt2Al", "space_group": "Pmma", "share_of_atoms": 0.231, "formation_energy_eV_per_atom": -0.906, "structure_is_from": "the Materials Project"}, {"formula": "SrPtAs", "space_group": "I4_1md", "share_of_atoms": 0.231, "formation_energy_eV_per_atom": -1.164, "structure_is_from": "Alexandria"}, {"formula": "SrPt4As6", "space_group": "C2/c", "share_of_atoms": 0.231, "formation_energy_eV_per_atom": -0.769, "structure_is_from": "the Materials Project"}], "energy_above_that_mixture_meV_per_atom": 27}, "structure": {"cell": {"a": 4.152, "c": 28.026}, "sites": [["Sr", "4e", 0, 0, 0.337], ["Pt", "2a", 0, 0, 0], ["Pt", "4e", 0, 0, 0.2037], ["Pt", "4f", 0, 0.5, 0.0639], ["Pt", "4f", 0, 0.5, 0.566], ["Al", "2b", 0, 0, 0.5], ["As", "2c", 0, 0.5, 0.25], ["As", "4e", 0, 0, 0.1166]], "relaxed_in": "r²SCAN", "before_relaxation": {"source": "a calculated one, made by putting other elements into a structure from the Materials Project or the Crystallography Open Database and relaxing it with the learned potential PET-OMat", "space_group": "I-4m2", "cell": {"a": 4.211, "c": 27.969}, "sites": [["Sr", "4e", 0, 0, 0.3374], ["Pt", "2a", 0, 0, 0], ["Pt", "4e", 0, 0, 0.2042], ["Pt", "4f", 0, 0.5, 0.0645], ["Pt", "4f", 0, 0.5, 0.5647], ["Al", "2b", 0, 0, 0.5], ["As", "2c", 0, 0.5, 0.25], ["As", "4e", 0, 0, 0.1155]]}}, "notes_on_the_results": {"notes": ["Through its 6 As, Sr shares faces with 2 Sr, edges with 2 Sr and 9 Pt, and corners with 8 Sr (Sr–As–Sr 125 to 132°) and 10 Pt. Through its 3 As, Pt2 shares edges with 5 Sr, and corners with 2 Sr and 10 Pt (Pt–As–Pt 106 to 125°). Through their 2 As, Pt3 and Pt4 each share edges with 2 Sr, and corners with 4 Sr and 8 Pt (Pt–As–Pt 71 to 125°). That count leaves out Al.", "No lower state came from starting with parallel or opposed spins."]}, "run_times": {"relaxation_and_ground_state": ["The learned potential PET-MAD, first guess at the structure, which DFT may not use (13 atoms): 14 s on 4 vCPUs (AMD EPYC).", "Our DFT code, r²SCAN single point, 11 runs: from 14 s (13 atoms, 49 k-points, spin-polarised) to 4.4 min (26 atoms, 72 k-points, spin-polarised, light settings) on 4 vCPUs, summing to 10 min.", "Our DFT code, r²SCAN relaxation (13 atoms, 243 k-points, 6 steps): 64 s on 4 vCPUs (Intel Xeon 6975P-C).", "Our DFT code, r²SCAN single point with band energies (13 atoms, 200 k-points, bands at 106 k-points): 51 s on 4 vCPUs (Intel Xeon 6975P-C).", "Our DFT code, r²SCAN single point with density of states (13 atoms, 81 k-points, 648-point k-mesh for the density of states): 44 s on 4 vCPUs (Intel Xeon 6975P-C).", "Our DFT code, r²SCAN+SOC single point with density of states (13 atoms, 81 k-points, 648-point k-mesh for the density of states): 2.1 min on 4 vCPUs (AMD EPYC 9R45).", "Together these used 61 vCPU-minutes."]}}